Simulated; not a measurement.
{"formula": "Sr2Y4Cu2Fe2O13", "space_group": "C2/c", "property": "relaxed structure and formation energy", "method": {"name": "r²SCAN+U (U = 2.5 eV on Fe)", "program": "dft", "known_error": "On oxides and halides with a U in our tests, it missed measured formation enthalpies by 0.03 eV per atom and volumes by 1% on average. Its competing phases and elements may have used any of our builds. Put on one zero, their energies agreed within 0.13 meV per atom in nine of ten, but about one magnetic run in fifty ended in another state."}, "notes": ["A learned potential took the relaxation's first steps, and DFT finished it. No distortion of lower symmetry was looked for, except any that an order of spins or orbitals brings, so the crystal may be unstable against one.", "The hull is built from a list of measured and predicted phases of these elements, in the same method. Most of those were relaxed by a learned potential and then loosely by DFT, which in a few left the potential's cell as it was.", "The energies of the metals with a U, and of O₂, F₂ and Cl₂, each have a shift that is fitted to measured formation enthalpies.", "A label such as Y1 counts that element's sites, in the structure's order.", "The relaxed crystal is itself among the listed phases, one from the Materials Project.", "r²SCAN binds monovalent Cu in oxides too weakly against divalent Cu and the metal, by about 0.1 eV for each Cu atom in our test against measurement. So it makes Cu₂O unstable against CuO and Cu, though the real one is stable.", "r²SCAN+U can choose the wrong magnetic order, or give one to a crystal that really has none."], "caution": "Some of these results are doubtful; see the notes after them.", "values": {"formation_energy_eV_per_atom": -2.809, "energy_above_hull_meV_per_atom": 6, "band_gap_eV": 1.06, "gap_is_direct": false, "least_direct_gap_eV": 1.24, "density_g_per_cm3": 5.53, "volume_Å3_per_atom": 12.76, "magnetic_order": "antiferromagnetic", "kind_of_order_is_decided_in_this_method": true, "net_moment_μB_per_formula_unit": 0.0, "dimensions_of_bonding": 3, "is_polar": false, "nearest_neighbours_Å": {"Fe–O": 1.85, "Cu–O": 1.96, "Y–O": 2.24, "Sr–O": 2.65}, "neighbours": {"Sr": "10 O at 2.65 to 2.90 Å", "Y1 and Y2": "7 O at 2.24 to 2.45 Å", "Cu": "5 O at 1.96 to 2.17 Å [distorted CuO₅ square pyramid]", "Fe": "5 O at 1.85 to 1.99 Å", "O1 and O2": "4 Y at 2.24 to 2.31 Å", "O3": "1 Fe at 1.94 Å, 1 Cu at 1.97 Å (Fe–O–Cu 123°) and 2 Y at 2.30 and 2.31 Å", "O4, O5 and O6": "1 Fe at 1.96 to 1.99 Å, 1 Cu at 1.96 to 2.00 Å (Fe–O–Cu 167 to 172°), 2 Y at 2.35 to 2.45 Å and 2 Sr at 2.78 to 2.90 Å", "O7": "1 Fe at 1.85 Å, 1 Cu at 2.17 Å (Fe–O–Cu 172°) and 4 Sr at 2.65 to 2.78 Å"}, "shortest_distances_of_other_pairs_Å": {"Y–Cu": 3.07, "Y–Fe": 3.21, "Sr–Fe": 3.27, "Sr–Cu": 3.4, "Cu–Fe": 3.43, "Y–Y": 3.49, "Sr–Sr": 3.64, "Sr–Y": 3.73}, "lowest_mixture_of_other_formulas": [{"formula": "Sr2YFe3O8", "space_group": "P4/mmm", "share_of_atoms": 0.406, "formation_energy_eV_per_atom": -2.584, "structure_is_from": "the Materials Project"}, {"formula": "Y2O3", "space_group": "Ia-3", "share_of_atoms": 0.362, "formation_energy_eV_per_atom": -3.96, "structure_is_from": "the Materials Project"}, {"formula": "CuO", "space_group": "C2/c", "share_of_atoms": 0.116, "formation_energy_eV_per_atom": -0.845, "structure_is_from": "the Materials Project"}, {"formula": "SrCuO2", "space_group": "Cmcm", "share_of_atoms": 0.116, "formation_energy_eV_per_atom": -2.015, "structure_is_from": "the Materials Project"}], "energy_above_that_mixture_meV_per_atom": 6}, "structure": {"cell": {"a": 22.835, "b": 5.41, "c": 10.708, "beta": 117.42}, "sites": [["Sr", "8f", 0.2497, 0.0427, 0.3659], ["Y", "8f", 0.0658, 0.0388, 0.1765], ["Y", "8f", 0.066, 0.455, 0.4538], ["Cu", "8f", 0.1462, 0.0337, 0.0129], ["Fe", "8f", 0.1558, 0.4675, 0.7891], ["O", "4e", 0, 0.2479, 0.25], ["O", "8f", 0.0002, 0.2506, 0.5278], ["O", "8f", 0.1049, 0.2587, 0.8512], ["O", "8f", 0.1406, 0.2953, 0.1382], ["O", "8f", 0.1435, 0.2087, 0.6464], ["O", "8f", 0.1443, 0.2468, 0.393], ["O", "8f", 0.2466, 0.4456, 0.8877]], "relaxed_in": "r²SCAN+U (U = 2.5 eV on Fe)", "before_relaxation": {"source": "a calculated one from the Materials Project", "space_group": "C2/c", "cell": {"a": 23.111, "b": 5.457, "c": 10.799, "beta": 117.29}, "sites": [["Sr", "8f", 0.2499, 0.043, 0.366], ["Y", "8f", 0.0656, 0.0402, 0.176], ["Y", "8f", 0.0659, 0.4557, 0.4541], ["Cu", "8f", 0.1474, 0.0333, 0.014], ["Fe", "8f", 0.1557, 0.4655, 0.7897], ["O", "4e", 0, 0.2501, 0.25], ["O", "8f", 0.0001, 0.2502, 0.5278], ["O", "8f", 0.1045, 0.2564, 0.8512], ["O", "8f", 0.1409, 0.2964, 0.1396], ["O", "8f", 0.1427, 0.2083, 0.6467], ["O", "8f", 0.1444, 0.2516, 0.3942], ["O", "8f", 0.2462, 0.4441, 0.8871]]}}, "notes_on_the_results": {"notes": ["Through its 10 O, Sr shares faces with 3 Sr, 2 Y, 2 Cu and 2 Fe, edges with 1 Sr, 2 Cu and 2 Fe, and corners with 4 Sr and 6 Y. Through its 7 O, each Y shares a face with 1 Sr, edges with 5 Y, 2 Cu and 2 Fe, and corners with 3 Sr and 3 Y. Through its 5 O, Cu shares faces with 2 Sr, edges with 2 Sr and 4 Y, and corners with 5 Fe. Through its 5 O, Fe shares faces with 2 Sr, edges with 2 Sr and 4 Y, and corners with 5 Cu.", "The formation energy is relative to fcc Sr (ferromagnetic in r²SCAN, unlike the real metal; the moments lower that metal by about 8 meV per Sr atom), hcp Y (ferromagnetic in r²SCAN, unlike the real metal; the moments lower that metal by about 40 meV per Y atom), fcc Cu, Fe's fitted energy and O₂'s fitted energy.", "Occupations of the d shells' natural orbitals, out of 1 for each spin, with U = 2.5 eV on Fe: Fe, majority 1.00 × 2, 0.99 × 2, 0.97 and minority 0.28, 0.25, 0.19, 0.14, 0.10.", "The band gap is indirect, from Γ to the zone-boundary point k = (0.5, 0.5, 0). The least direct gap lies at the zone-boundary point k = (0.5, 0.5, 0). Here k is in the reciprocal axes of the conventional cell.", "The crystal has moments on Cu, which has no U, and in our tests on such compounds the gap in r²SCAN+U was typically a third of HSE06's."]}, "run_times": {"relaxation_and_ground_state": ["The learned potential PET-OMat, first guess at the structure, which DFT may not use (46 atoms): 17 s on 4 vCPUs (AMD EPYC).", "r²SCAN+U single point, 36 runs: from 13 s (46 atoms, 24 k-points, light settings) to 2.3 min (92 atoms, 18 k-points, spin-polarised, light settings) on 16 vCPUs (Intel Xeon), summing to 38 min.", "r²SCAN+U search for the lowest filling of the orbitals (46 atoms, 6 k-points, spin-polarised, light settings): 2.7 min on 4 vCPUs (Intel Xeon).", "r²SCAN+U single point (46 atoms, 20 k-points, spin-polarised): 75 s on 16 vCPUs (Intel Xeon).", "r²SCAN+U relaxation (46 atoms, 36 k-points, spin-polarised, 6 steps): 73 s on 16 vCPUs (Intel Xeon).", "r²SCAN+U single point with band energies, 2 runs (46 atoms, 64 k-points, spin-polarised): 2.8 min (bands at 49 k-points) and 2.9 min (bands at 30 k-points) on 16 vCPUs (Intel Xeon).", "Together these used 13 vCPU-hours."]}}